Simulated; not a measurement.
{"series": "Mo(PhEt)* → Mo* + PhEt* (PhEt is ethylbenzene, C8H10) on Mo(110)", "what_changes": "the layer that covers the face", "about": "These values are gathered from the members' own records, and the series may have further members that aren't given here. A pair of members is compared in the methods that have both. The methods disagree on it if two put it in opposite orders, each by more than any stated margin, and it's otherwise too close to tell if one is within that margin. Signs are counted likewise. A percentage is null where the mean size is within the margin. Agreement between methods doesn't show that they're right.", "quantities": [{"quantity": "the top above the reactants, in eV", "methods_and_checks": ["Plane-wave PAW DFT. rev-vdW-DF2 made the structures and vibrations, from starts that learned potentials proposed, and r²SCAN+rVV10, optB88-vdW and RPBE are single points on those structures. optB88-vdW is close kin to rev-vdW-DF2, so their agreement shows little. RPBE has no dispersion, so it binds large fragments too weakly, to the slab and to each other. A star marks what is adsorbed. Energies are electronic, with no zero-point energy unless they say so. PET-MAD ran with D3 dispersion. A covered cell keeps its whole layer, and no barrier to getting through that is counted. Against 15 barriers of small molecules on Ru, Rh, Ir and NiAl, derived from measurements (three are those of functionals that match molecular beams, one of them RPBE), the mean absolute error was 0.41 eV (46% of the mean size) in rev-vdW-DF2, 0.50 (55%) in r²SCAN+rVV10, 0.35 (39%) in optB88-vdW and 0.16 (18%) in RPBE. On average rev-vdW-DF2 put the 7 from the gas 0.56 eV (77%) too low, the 5 splittings on the surface 0.29 eV (31%) too low and the 3 recombinations 0.28 eV (22%) too high. In rev-vdW-DF2, 29 differences between them of over 0.2 eV (0.87 on average) were 58% off, and 86% had the right sign. So rev-vdW-DF2 missed our pass mark (0.2 eV and 25%, with differences under 50% off and 85% right in sign). RPBE met it. Trends between faces are barely tested. No measured case had a halogen, a precursor or a large ligand, or was on Mo or a silicide. That check is of clean faces. Among spectators only two values were checked, water's binding among O on Ru and CO's barrier to burning among O on Rh (with 0.44 of a layer, against the measured 0.5), and the mean absolute error was 0.18 eV (20% of the mean size) in rev-vdW-DF2, 0.33 (37%) in r²SCAN+rVV10, 0.18 (21%) in optB88-vdW and 0.27 (30%) in RPBE. These are too few for a pass."], "members": [{"member": "none", "rev-vdW-DF2": 0.45, "r²SCAN+rVV10": 0.51, "optB88-vdW": 0.38, "RPBE": 0.46}, {"member": "O*, 9 in the cell, or 8.0 a nm²", "note": "On the lowest proposed path DFT couldn't converge this step's saddle, so the barrier is only an estimate, which may be too high or too low. Its own record lists doubts.", "rev-vdW-DF2": 2.05, "r²SCAN+rVV10": 2.2, "optB88-vdW": 1.92, "RPBE": 1.52}], "agreement": {"margin": 0.05, "all methods but RPBE": {"on_each_member's_sign": {"agree": 2, "disagree": 0}, "on_each_pair's_order": {"agree": 1, "disagree": 0}}, "all methods": {"on_each_member's_sign": {"agree": 2, "disagree": 0}, "on_each_pair's_order": {"agree": 1, "disagree": 0}}, "r²SCAN+rVV10 against rev-vdW-DF2": {"on_each_member's_sign": {"agree": 2, "disagree": 0}, "on_each_pair's_order": {"agree": 1, "disagree": 0}, "mean_difference": 0.105, "mean_absolute_difference_as_percent_of_the_mean_size": 8.4, "mean_absolute_difference_in_changes_between_members_as_percent_of_their_mean_size": 5.6}, "optB88-vdW against rev-vdW-DF2": {"on_each_member's_sign": {"agree": 2, "disagree": 0}, "on_each_pair's_order": {"agree": 1, "disagree": 0}, "mean_difference": -0.1, "mean_absolute_difference_as_percent_of_the_mean_size": 8.0, "mean_absolute_difference_in_changes_between_members_as_percent_of_their_mean_size": 3.7}, "RPBE against rev-vdW-DF2": {"on_each_member's_sign": {"agree": 2, "disagree": 0}, "on_each_pair's_order": {"agree": 1, "disagree": 0}, "mean_difference": -0.26, "mean_absolute_difference_as_percent_of_the_mean_size": 21.6, "mean_absolute_difference_in_changes_between_members_as_percent_of_their_mean_size": 33.7}}}]}